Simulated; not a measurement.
{"formula": "RbIn5S8", "space_group": "C2/m", "property": "point defect", "of": {"defect": "interstitial S"}, "method": {"name": "r²SCAN supercell at one k-point, searched from several starting structures in PBEsol, corrected for its size, and set against HSE06's band edges", "program": "VASP 6.6.1, with our DFT code for the band edges and the permittivity, and pydefect 0.10.1 for the correction"}, "notes": ["Charges from +4 to −2 were calculated, in a supercell of 56 atoms whose images lie 11.2 Å apart. There, at one mean-value k-point, away from Γ, VASP relaxed 23 defect structures with PBEsol, and then, with r²SCAN, the best at each charge that the defect held. A relaxation stops, often at its first step in the second functional, once it is predicted to gain under 4 meV more in the first or 8 meV in the second, and that gain is counted. One that runs out of steps may have up to 50 meV left. The size correction (after Kumagai and Oba) uses a static permittivity of 16 to 29 by axis.", "The remaining notes are on the crystal's structure and ground state.", "The gap in r²SCAN is typically 20 to 30% too narrow, by our tests."], "caution": "Some of these results are doubtful; see the notes after them.", "structure": {"cell": {"a": 19.122, "b": 3.883, "c": 9.346, "beta": 103.11}, "sites": [["Rb", "2a", 0, 0, 0], ["In", "2d", 0, 0.5, 0.5], ["In", "4i", 0.1484, 0, 0.4224], ["In", "4i", 0.2111, 0, 0.8389], ["S", "4i", 0.0837, 0, 0.6313], ["S", "4i", 0.2634, 0, 0.3469], ["S", "4i", 0.3345, 0, 0.0209], ["S", "4i", 0.4264, 0, 0.705]], "relaxed_in": "r²SCAN", "starting_structure": "a calculated one from the Materials Project"}, "values": {"host_band_gap_eV": 2.33, "stable_charges": [4, 2, 0], "further_charges_may_be_stable": true, "transition_levels": [{"charges": "+4/+2", "above_valence_band_eV": 0.34, "below_conduction_band_eV": 1.99}, {"charges": "+2/0", "above_valence_band_eV": 1.15, "below_conduction_band_eV": 1.18}], "formation_energy_with_fermi_level_at_valence_band_top_eV": {"+4": -2.19, "+3": -1.83, "+2": -1.5, "+1": -0.2, "0": 0.8, "-2": 6.41}, "formation_energy_with_fermi_level_in_mid_gap_eV": 0.8, "growth_for_these_energies": {"favours_the_defect": "most", "chemical_potentials_from_elements_at_0_K_eV": {"S": 0.0}, "in_equilibrium_with": ["elemental S"]}, "opposite_growth": {"chemical_potentials_from_elements_at_0_K_eV": {"S": -0.95}, "in_equilibrium_with": ["solid RbIn₃S₅ from the Materials Project", "solid RbIn₇S₉ from OQMD"], "adds_to_formation_energy_eV": 0.95}, "capture_of_a_carrier": {"charge_before": 1, "captures": "hole", "zero_phonon_line_eV": 1.31, "relaxation_energy_eV": 1.19, "mean_phonon_energy_meV": null, "huang_rhys_factor": null, "classical_barrier_to_nonradiative_capture_eV": null, "emission_peak_if_radiative_eV": null, "emission_width_at_300_K_eV": null}}, "ground_state": {"method": "r²SCAN", "program": "our DFT code", "energy_above_hull_meV_per_atom": 0, "magnetic_order": "none"}, "notes_on_the_results": {"notes": ["Aligned by the mean electrostatic potential, HSE06's valence-band top lies 0.36 eV below r²SCAN's, and its conduction-band bottom 0.05 eV above r²SCAN's, whose gap is 1.93 eV with the supercell's settings. Unless it is said below, a deep level stays put while those edges move, so its depth changes by that edge's shift.", "The level (+4/+2) takes more than one electron at once, but there the charge +3 lies 0.02 eV higher, so near that a negative U isn't shown. The level (+2/0) takes more than one electron at once (negative U), and there the charge +1 lies 0.16 eV higher. No negative state was found to be stable in the gap (though the crossing (0/−2) lies only 0.47 eV inside the conduction band).", "At a charge of 0, it has 1 S at 2.02 Å, and one S atom has moved 0.9 Å away from it. At a charge of +2, it has 2 S at 2.06 Å, and one Rb atom has moved 0.9 Å away from it. At a charge of +4, it has 3 S at 2.05 to 2.09 Å.", "At a charge of +1 the defect can capture a hole from the valence-band top, which frees 1.31 eV. The atoms then rearrange, by 39.9 amu^½ Å in mass-weighted distance, and give 1.19 eV to phonons, so the emission peaks at 0.11 eV. Of that relaxation, 0.16 eV is the correction for the cell's size, mostly for the ions' polarisation beyond it. The motion and its forces are only those within the cell. An atom moves by 1.5 Å or more, so that distance is too long if a like site lies nearer. By the forces that set off that motion, the phonons' mean energy is 9 meV, and so the Huang–Rhys factor is 127. That makes the band 0.25 eV wide at half its height in the cold, and 0.59 eV at 300 K. The two states' parabolas cross 0.00 eV up, which is the classical barrier to capture without light. Any error in HSE06's gap passes into these energies. This capture is at the level (+2/+1), 1.31 eV above the valence-band top and 1.02 eV below the conduction-band bottom. That isn't among the levels above, since the state at a charge of +1 misses being stable by 0.16 eV where it comes nearest. In that state, with one unpaired electron and 66% of the atoms' spin on two S, it has 1 S at 1.98 Å, and one S atom has moved 0.9 Å away from it. One pair of parabolas doesn't describe so long a move, so the phonons' energy, the Huang–Rhys factor and the barrier can't be trusted. By these energies so much of what the capture frees goes to phonons that it would hardly give light, so its peak and width are only for information. The hole is taken from its band's edge, though by this method it first traps itself in this crystal, by 0.22 eV, which would lower the zero-phonon line by as much. In our tests in GaN, this method's emission peaks were 0.15 to 0.9 eV too low.", "The search stops at a charge of +4, though the defect has more electrons to lose. So a level may be missing, and the formation energy too high where the Fermi level is low.", "With the Fermi level less than 0.75 eV above the valence-band top its energy is below zero, so it would form until it had pushed the Fermi level back.", "The size correction reaches 1.8 eV, so the energy at a charge of +4 is less sure. The level (+4/+2) lies inside r²SCAN's own valence band, and would leave the gap if it moved with that edge to HSE06's. By this method, the last hole at a charge of +4 is bound hardly more deeply, if at all, than one that traps itself in the perfect crystal, which gains 0.22 eV with its self-interaction avoided. So it may belong or pass to the host, and that charge may not be stable. Each charge's spin was chosen at a k-point that splits degenerate levels, and in PBEsol unless another came close there, so a higher one may be the true one. Only its likeliest places were calculated, so a lower one may have been missed. Only the nearest neighbours are listed, so longer bonds may be left out."], "on_the_method": {"known_error": "This sort of defect wasn't checked systematically, but donors' levels deeper than 0.1 eV were 0.4 eV from measured ones on average, and anion vacancies' 0.6 eV; formation energies were 0.5 eV off for Schottky and Frenkel pairs, nearly all in halides, and a like calculation of neutral oxygen vacancies was 0.8 eV off."}}, "run_times": {"this_property": ["Our DFT code, r²SCAN single point (14 atoms, 24 k-points): 11 s on 4 vCPUs (Intel Xeon).", "Our DFT code, HSE06 single point with band energies (14 atoms, 36 k-points, bands at 3 k-points): 2.3 min on 16 vCPUs (Intel Xeon).", "Our DFT code, r²SCAN single point with band energies (14 atoms, 60 k-points, bands at 4 k-points): 16 s on 4 vCPUs (Intel Xeon).", "Our DFT code, r²SCAN DFPT Γ-point phonons, permittivity and Born charges with their ground state (14 atoms, 60 k-points, further k-points of its own for the field's response): 54 s on 16 vCPUs (AMD EPYC).", "Our DFT code, r²SCAN DFPT Γ-point phonons with their ground state (14 atoms, 192 k-points): 65 s on 16 vCPUs (AMD EPYC).", "pydefect, finite-size charge corrections, 25 runs: 2 to 3 s each on 4 vCPUs, summing to 51 s.", "Its runs, timed or not, include those on the perfect crystal, and any on an element, but not those behind its hull of competing phases."]}}